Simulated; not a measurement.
{"formula": "Y2ZnPtO6", "space_group": "P2_1/c", "property": "Seebeck coefficient against doping and temperature", "of": {"carriers": "holes"}, "method": {"name": "Boltzmann equation at a constant relaxation time, on r²SCAN's bands with spin–orbit coupling", "program": "The DFT code and BoltzTraP2 26.3.1", "known_error": "In our only tests with gaps over 1 eV in r²SCAN, on three oxides and TiCoSb, whose gaps reach 2.2 eV, it fell short of all 14 measured coefficients, typically by a third."}, "notes": ["BoltzTraP2 interpolated the bands from 163 k-points that symmetry leaves distinct, and misses further points near the edges by about 1 meV.", "Each mass is that of one parabolic band with as many holes and the same conductivity or Seebeck coefficient.", "The values without an axis are for grains of all orientations side by side. In so low a symmetry the axes are the conductivity's principal ones, which are found anew at each doping and temperature.", "While one sign of carrier conducts, the coefficient depends on how the relaxation time changes with energy, and not on its length. The second set of values has scattering in proportion to the density of states, which in doped crystals missed measurements by more, nearly always falling short, and sometimes had the wrong sign.", "The highest power factor is sought among the dopings of 10¹⁷ to 10²¹ per cm³ that give the coefficient the carriers' own sign, and leave the Fermi level within 0.5 eV of the gap.", "Doping only moves the Fermi level in the static crystal's bands, which is crude at 10²¹ per cm³. Phonon drag and polarons are left out, and whether the crystal can be so doped or so heated isn't calculated.", "The remaining notes are on the crystal's structure and ground state.", "The gap of an oxide of Zn, Cd, In or tetravalent Sn in r²SCAN is often half the real one."], "values": {"net_doping_per_cm3": [1e+18, 1e+19, 1e+20, 1e+21], "seebeck_coefficient_microvolt_per_K": {"300 K": [627, 430, 242, 89], "600 K": [721, 522, 326, 138], "900 K": [762, 563, 365, 169]}, "seebeck_coefficient_with_scattering_by_density_of_states_microvolt_per_K": {"300 K": [537, 340, 157, 32], "600 K": [646, 447, 252, 76], "900 K": [703, 504, 307, 116]}, "seebeck_coefficient_by_axis_microvolt_per_K": {"best conducting": {"300 K": [621, 424, 237, 100], "600 K": [712, 514, 317, 150], "900 K": [772, 573, 375, 178]}, "second": {"300 K": [620, 423, 245, 82], "600 K": [735, 537, 340, 129], "900 K": [754, 555, 357, 161]}, "third": {"300 K": [640, 443, 246, 82], "600 K": [714, 516, 319, 134], "900 K": [758, 560, 362, 168]}}, "conductivity_over_relaxation_time_1e18_per_ohm_m_s": {"300 K": [0.012, 0.12, 1.2, 9.6], "600 K": [0.0085, 0.085, 0.83, 6.8], "900 K": [0.0057, 0.057, 0.56, 4.8]}, "conductivity_over_relaxation_time_by_axis_1e18_per_ohm_m_s": {"best conducting": {"300 K": [0.014, 0.14, 1.3, 10], "600 K": [0.009, 0.09, 0.88, 7.6], "900 K": [0.0063, 0.063, 0.63, 5.5]}, "second": {"300 K": [0.012, 0.12, 1.1, 10], "600 K": [0.0089, 0.089, 0.88, 6.9], "900 K": [0.0059, 0.058, 0.57, 4.8]}, "third": {"300 K": [0.011, 0.11, 1.1, 8.2], "600 K": [0.0075, 0.075, 0.73, 5.8], "900 K": [0.005, 0.049, 0.49, 4.1]}}, "fermi_level_below_the_valence_band_top_eV": {"300 K": [-0.12, -0.06, 0.01, 0.11], "600 K": [-0.31, -0.19, -0.07, 0.07], "900 K": [-0.53, -0.35, -0.17, 0.02]}, "conductivity_mass_in_electron_masses": {"300 K": [2.3, 2.4, 2.4, 2.9], "600 K": [3.3, 3.3, 3.4, 4.1], "900 K": [4.9, 4.9, 5.0, 5.9]}, "seebeck_mass_in_electron_masses": {"300 K": [2.8, 2.8, 3.0, 3.1], "600 K": [2.9, 2.9, 2.9, 2.7], "900 K": [2.7, 2.7, 2.6, 2.4]}, "highest_power_factor_over_relaxation_time_1e10_W_per_m_K2_s": {"300 K": 9.2, "600 K": 14, "900 K": 14}, "doping_at_that_power_factor_per_cm3": {"300 K": 4e+20, "600 K": 6e+20, "900 K": 7e+20}, "seebeck_coefficient_at_that_power_factor_microvolt_per_K": {"300 K": 141, "600 K": 184, "900 K": 195}, "gap_of_these_bands_eV": 2.2}, "structure": {"cell": {"a": 5.311, "b": 5.719, "c": 9.277, "beta": 124.66}, "sites": [["Y", "4e", 0.273, 0.0772, 0.7495], ["Zn", "2a", 0, 0, 0], ["Pt", "2d", 0.5, 0, 0.5], ["O", "4e", 0.1281, 0.0485, 0.2529], ["O", "4e", 0.2481, 0.6895, 0.0599], ["O", "4e", 0.3823, 0.1968, 0.0618]], "relaxed_in": "r²SCAN", "starting_structure": "a guess, made by putting other elements into another crystal's structure, and relaxing or resizing it with learned potentials"}, "ground_state": {"method": "r²SCAN", "program": "dft", "energy_above_hull_meV_per_atom": 43, "magnetic_order": "none"}, "notes_on_the_results": {"notes": ["The bands have a gap of 2.20 eV, against a gap of 2.25 eV without spin–orbit coupling.", "Within 0.3 eV of their top, the valence bands have maxima at the zone-boundary point k = (0.5, 0.5, −0.5) (one valley), at Γ (one valley, 0.05 eV lower), at the zone-boundary point k = (0.5, 0.5, −0.5) (one valley, 0.22 eV lower) and at the zone-boundary point k = (0.5, 0.5, 0) (one valley, 0.23 eV lower). Here k is in the reciprocal axes of the conventional cell. Valleys with a barrier of under 15 meV between them count as one."]}, "run_times": {"this_property": ["r²SCAN+SOC single point with band energies, 2 runs (20 atoms, 36 k-points): 34 s (bands at 55 k-points) and 3.0 min (bands at 136 k-points) on 16 vCPUs (Intel Xeon).", "BoltzTraP2, band interpolation and Boltzmann transport (20 atoms, 10 bands, 163 irreducible k-points): 4 s on 4 vCPUs (AMD EPYC).", "BoltzTraP2, band interpolation and search for valleys (20 atoms, 10 bands, 163 irreducible k-points): 2 s on 4 vCPUs (AMD EPYC).", "Together these used 57 vCPU-minutes."]}}